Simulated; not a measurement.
{"formula": "Pb2ScNbO6", "space_group": "P2_1/c", "property": "orbital make-up of the electronic states", "method": {"name": "r²SCAN, with Löwdin's projections of the states", "program": "our DFT code", "known_error": "In our tests on 61 crystals, our DFT code and VASP agreed within 0.05 eV on a centre and 1 point on a share nine times in ten, but another choice of orbitals often changes a share by 10 to 60% of itself, and typically moves a centre by 0.1 eV, or by 0.3 for an early metal's d and 0.7 for a metal's p."}, "notes": ["Our DFT code projects the states on free atoms' orbitals, made orthogonal by Löwdin's method, and our own script averages over energy, so counts and shares are approximate.", "A shell's centre is the mean energy of the middle 80% of its filled states, over all its element's atoms, and its marks are the means around their 10% and 90% points. Its count includes its share of the bonds, so a formally empty shell has one too.", "What a shell has below the lowest energy that is counted, as in the 2s bands of N, O and F, is left out, so its count can be short.", "Energies are from the valence-band top, and states are counted down to −12 eV, or −17 for Pb 6s. A shell may have gaps between its marks, so its centre is a mean and needn't be a level. Weight in a distant band can pull a mark far out, and the centre too.", "The shares of the highest filled and the lowest empty state are means over any states that are degenerate with them. Those within 0.3 eV can differ, since a flatter band nearby can outweigh that state.", "The rest of the states lies in shells that aren't named, such as most elements' outer s, or in no orbital, as between the atoms. Most metals' empty p shells aren't projected on, so their neighbours' counts and shares take in part of that weight.", "The d shell of Sc is wide enough to take in part of the neighbours' states, so its weight in the filled states can be too high.", "These states are calculated without spin–orbit coupling, which would split Pb 6p.", "The remaining notes are on the crystal's structure and ground state.", "The gap in r²SCAN is typically 20 to 30% too narrow, by our tests.", "With spin–orbit coupling a gap in r²SCAN is usually too narrow, so it needn't be nearer the real one than the gap without."], "structure": {"cell": {"a": 5.765, "b": 5.735, "c": 9.905, "beta": 125.41}, "sites": [["Pb", "4e", 0.2604, 0.0073, 0.751], ["Sc", "2a", 0, 0, 0], ["Nb", "2d", 0.5, 0, 0.5], ["O", "4e", 0.1969, 0.0035, 0.2576], ["O", "4e", 0.2752, 0.727, 0.0344], ["O", "4e", 0.3094, 0.2381, 0.0338]], "relaxed_in": "r²SCAN", "starting_structure": "a calculated one from the Alexandria database"}, "values": {"filled_shells": {"Pb 6s": {"electrons_per_atom": 1.9, "centre_eV": -5.69, "lower_mark_eV": -7.5, "upper_mark_eV": -0.8}, "Pb 6p": {"electrons_per_atom": 0.8, "centre_eV": -3.39, "lower_mark_eV": -4.8, "upper_mark_eV": -1.6}, "Sc 3d": {"electrons_per_atom": 1.2, "centre_eV": -3.21, "lower_mark_eV": -5.7, "upper_mark_eV": -1.5}, "Nb 4d": {"electrons_per_atom": 2.5, "centre_eV": -4.06, "lower_mark_eV": -5.9, "upper_mark_eV": -2.0}, "O 2p": {"electrons_per_atom": 4.9, "centre_eV": -2.5, "lower_mark_eV": -4.7, "upper_mark_eV": -0.9}}, "shares_within_0.3_eV_of_the_valence_band_top_percent": {"O 2p": 75, "Pb 6s": 20, "Pb 6p": 1, "Nb 4d": 1, "Sc 3d": 1, "the rest": 2}, "shares_within_0.3_eV_of_the_conduction_band_bottom_percent": {"Nb 4d": 61, "Sc 3d": 22, "Pb 6p": 9, "O 2p": 7, "the rest": 1}, "shares_of_the_highest_filled_state_percent": {"O 2p": 75, "Pb 6s": 24, "the rest": 1}, "shares_of_the_lowest_empty_state_percent": {"Nb 4d": 65, "Sc 3d": 23, "Pb 6p": 8, "O 2p": 3, "the rest": 1}}, "ground_state": {"method": "r²SCAN", "program": "our DFT code", "energy_above_hull_meV_per_atom": 24, "magnetic_order": "none"}, "run_times": {"this_property": ["Our DFT code, r²SCAN single point with density of states (20 atoms, 75 k-points, 700-point k-mesh for the density of states): 76 s on 16 vCPUs (Intel Xeon)."]}}